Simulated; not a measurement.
{"formula": "TlBaVO4", "space_group": "Pnma", "property": "infrared spectrum", "method": {"name": "r²SCAN, from the harmonic vibrations at Γ and the Born charges", "program": "dft", "known_error": "In our tests of r²SCAN on 200 measured infrared and Raman lines of 41 crystals, half of the frequencies were within 1.6% and nine in ten within 7%, soft ones worst, but no intensity was compared with a measurement."}, "notes": ["By symmetry, the optical modes are 13Ag + 8B1g + 13B2g + 8B3g, seen in Raman spectra alone; 12B1u + 7B2u + 12B3u, seen in infrared spectra alone; and 8Au, seen in neither.", "Only a few kinds of bond are examined in naming a mode's motion, so it may also stretch others.", "The lines are at their harmonic, transverse frequencies, and a negative one is imaginary. Stability away from Γ wasn't calculated. Intensities are areas, averaged over directions and for a mole of the formula as it's written. A relative one has the largest as 100, and is null where symmetry forbids the line. Brackets give the direction of the field that is absorbed. Only the main shares of the kinetic energy are given.", "The values leave out spin–orbit coupling.", "The remaining notes are on the crystal's structure and ground state.", "In our tests on thirteen oxides of pentavalent V, the gap in r²SCAN was from 13% narrower than the measured one to 30% wider, and more often wider.", "With spin–orbit coupling a gap in r²SCAN is usually too narrow, so it needn't be nearer the real one than the gap without."], "caution": "Some of these results are doubtful; see the notes after them.", "values": {"infrared_active_lines": 31, "strongest_line_cm-1": null, "as_calculated_for_the_unstable_structure": {"strongest_line_cm-1": 790, "its_intensity_km_per_mol": 1368, "total_intensity_km_per_mol": 4844, "highest_polar_longitudinal_frequency_cm-1": 879, "lines": [{"frequency_cm-1": -21, "symmetry": "Au", "relative_intensity": null, "raman_active": false, "kinetic_energy": "Tl 35%, Ba 33%, O 29%"}, {"frequency_cm-1": 34, "symmetry": "B1g", "relative_intensity": null, "raman_active": true, "kinetic_energy": "Tl 55%, Ba 38%"}, {"frequency_cm-1": 36, "symmetry": "B1u (∥ c)", "relative_intensity": 1, "raman_active": false, "kinetic_energy": "Tl 86%"}, {"frequency_cm-1": 37, "symmetry": "Ag", "relative_intensity": null, "raman_active": true, "kinetic_energy": "Tl 97%"}, {"frequency_cm-1": 38, "symmetry": "B2g", "relative_intensity": null, "raman_active": true, "kinetic_energy": "Tl 96%"}, {"frequency_cm-1": 41, "symmetry": "B3g", "relative_intensity": null, "raman_active": true, "kinetic_energy": "Tl 60%, Ba 34%"}, {"frequency_cm-1": 44, "symmetry": "B3u (∥ a)", "relative_intensity": 0, "raman_active": false, "kinetic_energy": "Tl 87%"}, {"frequency_cm-1": 48, "symmetry": "B3g", "relative_intensity": null, "raman_active": true, "kinetic_energy": "Ba 51%, Tl 39%"}, {"frequency_cm-1": 48, "symmetry": "Au", "relative_intensity": null, "raman_active": false, "kinetic_energy": "Tl 59%, Ba 32%"}, {"frequency_cm-1": 50, "symmetry": "Ag", "relative_intensity": null, "raman_active": true, "kinetic_energy": "Tl 65%, Ba 24%"}, {"frequency_cm-1": 50, "symmetry": "B2u (∥ b)", "relative_intensity": 2, "raman_active": false, "kinetic_energy": "Tl 51%, Ba 31%"}, {"frequency_cm-1": 52, "symmetry": "B1g", "relative_intensity": null, "raman_active": true, "kinetic_energy": "Tl 43%, Ba 37%"}, {"frequency_cm-1": 56, "symmetry": "B2g", "relative_intensity": null, "raman_active": true, "kinetic_energy": "Tl 97%"}, {"frequency_cm-1": 64, "symmetry": "Ag", "relative_intensity": null, "raman_active": true, "kinetic_energy": "Ba 51%, O 26%, Tl 16%"}, {"frequency_cm-1": 65, "symmetry": "B1u (∥ c)", "relative_intensity": 2, "raman_active": false, "kinetic_energy": "Tl 62%, Ba 18%"}, {"frequency_cm-1": 70, "symmetry": "B3u (∥ a)", "relative_intensity": 1, "raman_active": false, "kinetic_energy": "Tl 64%, Ba 24%"}, {"frequency_cm-1": 73, "symmetry": "Ag", "relative_intensity": null, "raman_active": true, "kinetic_energy": "Ba 52%, Tl 21%"}, {"frequency_cm-1": 76, "symmetry": "B2u (∥ b)", "relative_intensity": 11, "raman_active": false, "kinetic_energy": "O 75%"}, {"frequency_cm-1": 89, "symmetry": "Au", "relative_intensity": null, "raman_active": false, "kinetic_energy": "O 55%, V 24%, Ba 15%", "motion": "shifts VO₄ groups"}, {"frequency_cm-1": 95, "symmetry": "B3u (∥ a)", "relative_intensity": 0, "raman_active": false, "kinetic_energy": "Ba 97%"}, {"frequency_cm-1": 97, "symmetry": "B3g", "relative_intensity": null, "raman_active": true, "kinetic_energy": "O 100%", "motion": "turns VO₄ groups"}, {"frequency_cm-1": 110, "symmetry": "B2u (∥ b)", "relative_intensity": 4, "raman_active": false, "kinetic_energy": "O 89%", "motion": "turns VO₄ groups"}, {"frequency_cm-1": 112, "symmetry": "B1u (∥ c)", "relative_intensity": 5, "raman_active": false, "kinetic_energy": "O 43%, V 31%, Ba 20%", "motion": "shifts VO₄ groups"}, {"frequency_cm-1": 113, "symmetry": "B2g", "relative_intensity": null, "raman_active": true, "kinetic_energy": "Ba 85%"}, {"frequency_cm-1": 113, "symmetry": "B3g", "relative_intensity": null, "raman_active": true, "kinetic_energy": "O 62%, V 37%", "motion": "shifts VO₄ groups"}, {"frequency_cm-1": 119, "symmetry": "B1g", "relative_intensity": null, "raman_active": true, "kinetic_energy": "O 64%, V 18%, Ba 15%"}, {"frequency_cm-1": 120, "symmetry": "Ag", "relative_intensity": null, "raman_active": true, "kinetic_energy": "O 45%, V 31%, Ba 24%", "motion": "shifts VO₄ groups"}, {"frequency_cm-1": 123, "symmetry": "B2g", "relative_intensity": null, "raman_active": true, "kinetic_energy": "Ba 54%, O 24%, V 17%"}, {"frequency_cm-1": 129, "symmetry": "Au", "relative_intensity": null, "raman_active": false, "kinetic_energy": "O 89%", "motion": "turns VO₄ groups"}, {"frequency_cm-1": 130, "symmetry": "B1g", "relative_intensity": null, "raman_active": true, "kinetic_energy": "O 87%", "motion": "turns VO₄ groups"}, {"frequency_cm-1": 135, "symmetry": "B1u (∥ c)", "relative_intensity": 12, "raman_active": false, "kinetic_energy": "Ba 50%, O 36%"}, {"frequency_cm-1": 143, "symmetry": "B1u (∥ c)", "relative_intensity": 1, "raman_active": false, "kinetic_energy": "O 71%, Ba 28%", "motion": "turns VO₄ groups"}, {"frequency_cm-1": 144, "symmetry": "B2g", "relative_intensity": null, "raman_active": true, "kinetic_energy": "O 48%, Ba 33%, V 18%"}, {"frequency_cm-1": 145, "symmetry": "Au", "relative_intensity": null, "raman_active": false, "kinetic_energy": "O 83%", "motion": "turns VO₄ groups"}, {"frequency_cm-1": 146, "symmetry": "B2u (∥ b)", "relative_intensity": 11, "raman_active": false, "kinetic_energy": "O 76%, Ba 19%", "motion": "turns VO₄ groups"}, {"frequency_cm-1": 147, "symmetry": "B3u (∥ a)", "relative_intensity": 4, "raman_active": false, "kinetic_energy": "O 64%, V 27%"}, {"frequency_cm-1": 147, "symmetry": "Ag", "relative_intensity": null, "raman_active": true, "kinetic_energy": "O 39%, V 30%, Ba 30%", "motion": "shifts VO₄ groups"}, {"frequency_cm-1": 152, "symmetry": "B3u (∥ a)", "relative_intensity": 15, "raman_active": false, "kinetic_energy": "O 50%, Ba 28%, V 21%"}, {"frequency_cm-1": 157, "symmetry": "B2g", "relative_intensity": null, "raman_active": true, "kinetic_energy": "O 57%, V 40%", "motion": "shifts VO₄ groups"}, {"frequency_cm-1": 161, "symmetry": "B3g", "relative_intensity": null, "raman_active": true, "kinetic_energy": "O 85%", "motion": "turns VO₄ groups"}, {"frequency_cm-1": 161, "symmetry": "Ag", "relative_intensity": null, "raman_active": true, "kinetic_energy": "O 82%, Ba 16%", "motion": "turns VO₄ groups"}, {"frequency_cm-1": 167, "symmetry": "B1u (∥ c)", "relative_intensity": 3, "raman_active": false, "kinetic_energy": "Ba 48%, O 34%, V 17%"}, {"frequency_cm-1": 168, "symmetry": "B1g", "relative_intensity": null, "raman_active": true, "kinetic_energy": "O 94%", "motion": "turns VO₄ groups"}, {"frequency_cm-1": 180, "symmetry": "B2g", "relative_intensity": null, "raman_active": true, "kinetic_energy": "O 67%, Ba 18%"}, {"frequency_cm-1": 188, "symmetry": "B3u (∥ a)", "relative_intensity": 0, "raman_active": false, "kinetic_energy": "O 67%, V 28%", "motion": "shifts VO₄ groups"}, {"frequency_cm-1": 307, "symmetry": "Au", "relative_intensity": null, "raman_active": false, "kinetic_energy": "O 97%", "motion": "bends VO₄ groups"}, {"frequency_cm-1": 307, "symmetry": "B1g", "relative_intensity": null, "raman_active": true, "kinetic_energy": "O 95%", "motion": "bends VO₄ groups"}, {"frequency_cm-1": 311, "symmetry": "B2u (∥ b)", "relative_intensity": 0, "raman_active": false, "kinetic_energy": "O 98%", "motion": "bends VO₄ groups"}, {"frequency_cm-1": 313, "symmetry": "B3g", "relative_intensity": null, "raman_active": true, "kinetic_energy": "O 96%", "motion": "bends VO₄ groups"}, {"frequency_cm-1": 314, "symmetry": "Ag", "relative_intensity": null, "raman_active": true, "kinetic_energy": "O 96%", "motion": "bends VO₄ groups"}, {"frequency_cm-1": 323, "symmetry": "B1u (∥ c)", "relative_intensity": 1, "raman_active": false, "kinetic_energy": "O 85%", "motion": "bends VO₄ groups"}, {"frequency_cm-1": 330, "symmetry": "B2g", "relative_intensity": null, "raman_active": true, "kinetic_energy": "O 99%", "motion": "bends VO₄ groups"}, {"frequency_cm-1": 330, "symmetry": "B3u (∥ a)", "relative_intensity": 0, "raman_active": false, "kinetic_energy": "O 94%", "motion": "bends VO₄ groups"}, {"frequency_cm-1": 351, "symmetry": "B3u (∥ a)", "relative_intensity": 0, "raman_active": false, "kinetic_energy": "O 85%, V 15%", "motion": "bends VO₄ groups"}, {"frequency_cm-1": 352, "symmetry": "Au", "relative_intensity": null, "raman_active": false, "kinetic_energy": "O 75%, V 25%", "motion": "bends VO₄ groups"}, {"frequency_cm-1": 352, "symmetry": "Ag", "relative_intensity": null, "raman_active": true, "kinetic_energy": "O 79%, V 21%", "motion": "bends VO₄ groups"}, {"frequency_cm-1": 355, "symmetry": "B2u (∥ b)", "relative_intensity": 0, "raman_active": false, "kinetic_energy": "O 74%, V 25%", "motion": "bends VO₄ groups"}, {"frequency_cm-1": 364, "symmetry": "B2g", "relative_intensity": null, "raman_active": true, "kinetic_energy": "O 80%, V 19%", "motion": "bends VO₄ groups"}, {"frequency_cm-1": 372, "symmetry": "B1g", "relative_intensity": null, "raman_active": true, "kinetic_energy": "O 81%, V 18%", "motion": "bends VO₄ groups"}, {"frequency_cm-1": 373, "symmetry": "B1u (∥ c)", "relative_intensity": 0, "raman_active": false, "kinetic_energy": "O 80%, V 20%", "motion": "bends VO₄ groups"}, {"frequency_cm-1": 373, "symmetry": "B3g", "relative_intensity": null, "raman_active": true, "kinetic_energy": "O 80%, V 20%", "motion": "bends VO₄ groups"}, {"frequency_cm-1": 378, "symmetry": "B3u (∥ a)", "relative_intensity": 5, "raman_active": false, "kinetic_energy": "O 79%, V 21%", "motion": "bends VO₄ groups"}, {"frequency_cm-1": 383, "symmetry": "Ag", "relative_intensity": null, "raman_active": true, "kinetic_energy": "O 83%, V 17%", "motion": "bends VO₄ groups"}, {"frequency_cm-1": 385, "symmetry": "B2g", "relative_intensity": null, "raman_active": true, "kinetic_energy": "O 88%", "motion": "bends VO₄ groups"}, {"frequency_cm-1": 386, "symmetry": "B1u (∥ c)", "relative_intensity": 1, "raman_active": false, "kinetic_energy": "O 88%", "motion": "bends VO₄ groups"}, {"frequency_cm-1": 782, "symmetry": "Ag", "relative_intensity": null, "raman_active": true, "kinetic_energy": "O 65%, V 35%", "motion": "stretches V–O antisymmetrically"}, {"frequency_cm-1": 784, "symmetry": "B1u (∥ c)", "relative_intensity": 61, "raman_active": false, "kinetic_energy": "O 65%, V 35%", "motion": "stretches V–O antisymmetrically"}, {"frequency_cm-1": 786, "symmetry": "B1g", "relative_intensity": null, "raman_active": true, "kinetic_energy": "O 62%, V 38%", "motion": "stretches V–O antisymmetrically"}, {"frequency_cm-1": 789, "symmetry": "B2u (∥ b)", "relative_intensity": 99, "raman_active": false, "kinetic_energy": "O 62%, V 38%", "motion": "stretches V–O antisymmetrically"}, {"frequency_cm-1": 790, "symmetry": "B3u (∥ a)", "relative_intensity": 100, "raman_active": false, "kinetic_energy": "O 66%, V 34%", "motion": "stretches V–O antisymmetrically"}, {"frequency_cm-1": 793, "symmetry": "Au", "relative_intensity": null, "raman_active": false, "kinetic_energy": "O 63%, V 37%", "motion": "stretches V–O antisymmetrically"}, {"frequency_cm-1": 794, "symmetry": "B2g", "relative_intensity": null, "raman_active": true, "kinetic_energy": "O 65%, V 35%", "motion": "stretches V–O antisymmetrically"}, {"frequency_cm-1": 794, "symmetry": "B3g", "relative_intensity": null, "raman_active": true, "kinetic_energy": "O 63%, V 37%", "motion": "stretches V–O antisymmetrically"}, {"frequency_cm-1": 802, "symmetry": "Ag", "relative_intensity": null, "raman_active": true, "kinetic_energy": "O 66%, V 34%", "motion": "stretches V–O antisymmetrically"}, {"frequency_cm-1": 806, "symmetry": "B1u (∥ c)", "relative_intensity": 9, "raman_active": false, "kinetic_energy": "O 67%, V 33%", "motion": "stretches V–O antisymmetrically"}, {"frequency_cm-1": 819, "symmetry": "B2g", "relative_intensity": null, "raman_active": true, "kinetic_energy": "O 71%, V 29%", "motion": "stretches V–O antisymmetrically"}, {"frequency_cm-1": 838, "symmetry": "B3u (∥ a)", "relative_intensity": 2, "raman_active": false, "kinetic_energy": "O 91%", "motion": "stretches V–O"}, {"frequency_cm-1": 846, "symmetry": "B1u (∥ c)", "relative_intensity": 0, "raman_active": false, "kinetic_energy": "O 100%", "motion": "stretches V–O symmetrically"}, {"frequency_cm-1": 848, "symmetry": "Ag", "relative_intensity": null, "raman_active": true, "kinetic_energy": "O 99%", "motion": "stretches V–O symmetrically"}, {"frequency_cm-1": 851, "symmetry": "B2g", "relative_intensity": null, "raman_active": true, "kinetic_energy": "O 94%", "motion": "stretches V–O"}, {"frequency_cm-1": 861, "symmetry": "B3u (∥ a)", "relative_intensity": 0, "raman_active": false, "kinetic_energy": "O 78%, V 22%", "motion": "stretches V–O antisymmetrically"}]}}, "structure": {"cell": {"a": 7.926, "b": 5.897, "c": 10.452}, "sites": [["Tl", "4c", 0.171, 0.25, 0.0723], ["Ba", "4c", 0.496, 0.25, 0.7961], ["V", "4c", 0.2201, 0.25, 0.4201], ["O", "4c", 0.0049, 0.25, 0.4269], ["O", "4c", 0.2928, 0.25, 0.5751], ["O", "8d", 0.2143, 0.5073, 0.8448]], "relaxed_in": "r²SCAN", "starting_structure": "a measured one from the Crystallography Open Database"}, "ground_state": {"method": "r²SCAN", "program": "dft", "energy_above_hull_meV_per_atom": 0, "magnetic_order": "none"}, "notes_on_the_results": {"notes": ["The second strongest line, at 789 cm⁻¹, is 99% as strong as the strongest, so a small error could make them change places. No line or strength counts as a value, since the structure is unstable.", "The Born charges, as means over directions and each element's atoms, are 1.94 for Tl, 3.00 for Ba, 3.34 for V and −2.07 for O. A line's dipole needn't follow from the mean Born charges, since their principal values run from −3.82 to −0.94 for O.", "An imaginary frequency means that in r²SCAN the crystal would distort along that vibration. Moving the atoms along the vibration at 21i cm⁻¹ would lower the space group to P2_12_12_1."]}, "run_times": {"this_property": ["r²SCAN DFPT Γ-point phonons, permittivity and Born charges with their ground state (28 atoms, 24 k-points, further k-points of its own for the field's response): 99 s on 16 vCPUs (Intel Xeon)."]}}